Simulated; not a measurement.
{"film": "amorphous In–Ga–Zn oxide (In:Ga:Zn = 1:1:4)", "defect": "one H in an oxygen vacancy", "series": "Single H atoms in oxygen vacancies in amorphous In–Ga–Zn oxide (In:Ga:Zn = 1:1:4), from site to site", "method": "Plane-wave PAW DFT in our DFT code, at the one k-point (¼, ¼, ¼) and at the film's own fixed lattice. r²SCAN found the structures, with the middle of a smooth cutoff at 330 eV in the searches and then at 540 eV. HSE06, DD-PBE0 and HISS are single points at those structures, at 510 eV. DD-PBE0 has 1/ε∞ = 0.272 of exact exchange, by the film's calculated ε∞, and HISS is a double range-separated hybrid. An even number of electrons was relaxed without spin, and then tested for a lower magnetic state in r²SCAN, but in the hybrids only at saddles with a narrow gap. \"HSE06, relaxed\" is no single point, but has each structure converged again in HSE06. At each charge DFT relaxed starting structures about the site, and for a full shell that stayed there a learned potential proposed more. The lowest form at the site was taken, which needn't be the lowest in the cell. Where hops were searched, it then settled, step by step, into any lower minimum that it reaches with its electrons kept, either over less than 0.2 eV or, if that minimum is no hop away, by a way no higher than its lowest hop. Values are for the settled form unless they say otherwise. Only forms with the H on metal were searched, and a hydroxyl beside trapped electrons may lie lower. Further electrons count as the defect's if a metal within 4.2 Å of the H has a good share of them, so their trap may be a new bond beside it. Some starts at −1 moved metals or an O by 1 to 3 Å to make room for one, and how fast such a form arises is unknown. The learned potential followed up only the first round of those starts, and only where that gave a new or lower form. A formation energy has the Fermi level at the conduction edge, counts O from ½O₂ and H from ½H₂ at rest, and has Kumagai and Oba's correction for a charge's images. A level (q/q′) is the Fermi level at which those charges tie. Levels are counted from the same method's conduction edge in the perfect cell, with its atoms at rest, so a negative one is in the gap and a positive one in the band. That edge is at Γ, from a 2×2×2 mesh. Electrons that spread over more than a quarter of the atoms are the band's, and give no value. Atoms' shares and charges, lengths and harmonic wavenumbers are r²SCAN's. A free energy adds the ideal gas and three modes for each atom that comes or goes, and no other change in the film's vibrations or edges. To see whether the glass itself had relaxed, each full shell's form was undone, with any missing O put back in the best of up to 25 holes. A form one hop away wasn't, and may include such a gain. It's the end of one of the lowest few hops, and others may end lower. In, Ga and Zn count as bonded to O within 2.65, 2.35 and 2.5 Å, and to H within 2.45, 2.2 and 2.25. A bond to O is broken or made if it passes that by 0.15 Å on both sides. Coordinates are in Å from the O, the vacant site, the H or the middle of two H.", "film's_making": "The film is modelled by 6 cubic, periodic and stoichiometric cells of 156 atoms, with no surface and no hydrogen of their own. A learned potential cooled each from a melt, at 10 K/ps from 1,900 to 700 K, at no pressure. 2 more of this film's cells were dropped for beginning to crystallise. r²SCAN relaxed the cells to zero pressure, though a cube keeps a shear stress of about 1 GPa, and aged them: it put a vacancy (neutral, and +2) or a proton at each O, or a hydride beside each metal atom, relaxed, undid that and relaxed again, and kept any form that was over 0.04 eV lower with no O–O or metal–metal bond. A wider search can still find lower ones. A sputtered or ALD film isn't made so, and its structure may differ.", "known_errors": "At 34 sites r²SCAN's search was repeated with twice the effort and another seed. Of their 60 forms, 49 kept their energy within 0.05 eV. Seven came out lower, by up to 0.4 eV (about 30% of r²SCAN's gap), and four higher, by up to 0.75. Forms in five compositions were relaxed again in cells eight times as large, in r²SCAN at the lower cutoff and with no new search. Some bare vacancies then gave their electrons to the band, and fell by 0.4 to 1.5 eV (30% of r²SCAN's gap or more), so the small cell can hold forms that a film wouldn't. They were all three neutral ones whose filled level lay within 0.3 eV of the conduction edge, three of 13 from there to 0.7, and seven of nine at +1 within 0.6, but none of 13 deeper forms. With electrons kept at the defect, 39 levels moved by 0.05 eV (root mean square; 4% of that gap), and 81 formation energies by 0.06, but 20 others, in which more than five atoms move over 0.5 Å, by 0.18 (15%). At the same structures, 16 r²SCAN levels differed in VASP by 0.04 eV, and 40 formation energies by 0.07 (root mean squares; 3 and 5% of the gap). From each method's conduction edge, 29 levels lay on average 0.57 eV higher in r²SCAN than in the RPA with G₀W₀'s edge, and 0.40 higher in HSE06 (19 and 14% of G₀W₀'s gap). DD-PBE0's and HISS's differed from the RPA's by 2 and 5% of it (root mean squares), though their gaps are 17% wider. Those tests were made before starts that rearrange the film were added at −1. With about twice the starts, that form's energy then stayed within 0.05 eV at 11 of 16 sites, fell at two, by up to 0.7 eV (about half of r²SCAN's gap), and rose at three, by up to 0.5. In cells eight times as large, 20 forms with two electrons trapped beside one H were relaxed again too. Five of the nine whose filled level lay over r²SCAN's conduction edge or within 0.3 eV of it gave them to the band, but none of 11 deeper ones. With their electrons kept, their levels moved by 0.05 eV (root mean square; 3% of r²SCAN's gap). ", "lab_check": "We found no measured thermodynamic level or formation energy of this defect in an amorphous film, so those and their trends with composition are unchecked. In crystalline ZnO, r²SCAN makes H on an O site a shallow donor, as is observed. Five of hydrogen's harmonic wavenumbers in crystalline ZnO and In₂O₃ were 5.3% from measured ones in r²SCAN (root mean square, with the stretches' anharmonicity taken out), which just misses our bar of 5%. This defect's two were 8% low and 5% high. HSE06's gap of amorphous InGaZnO₄ is 21% under measured ones, and DD-PBE0's and HISS's are 8 to 9% over.", "cell": {"atoms": "In12 Ga12 Zn48 O84", "side_Å": 12.49, "film's_density_g/cm³": 5.7}, "site": "cell 1, site 83 (Ga2Zn), an O that was chosen at random, apart from its cell's others", "that_O_in_the_perfect_film": {"its_metals_(and_how_many_O_each_has)": "Ga at 1.85 Å (4 O), Ga at 1.85 Å (4 O), Zn at 1.92 Å (4 O)", "Bader_charge_e": -1.32, "electron's_potential_energy_over_the_mean_at_O_eV": -0.11, "atoms_within_3.5_Å_xyz": "O 0.00 0.00 0.00; Ga 1.29 0.77 -1.09; Ga -0.31 0.68 1.70; Zn -1.11 -1.41 -0.68; O -2.79 -0.18 -0.86; O 0.34 1.95 -2.17; O -2.10 0.28 2.05; O 2.29 1.90 -0.03; O 0.84 -0.18 2.88; O 0.55 -2.77 1.17; O 0.03 2.46 1.84; O 2.46 -0.42 -1.81; Ga 1.64 -1.71 2.18; O -0.40 -2.32 -2.22; O 2.99 -0.91 1.18; Ga -2.99 1.64 -0.69"}, "cell's_gap_eV": {"r²SCAN": 1.2, "HSE06": 2.38, "DD-PBE0": 3.29, "HISS": 3.28, "HSE06, relaxed": 2.43}, "calculated_static_permittivity_in_the_correction": 12.2, "charges": [{"charge": "+1", "starting_structures": "25", "hydrogen_is": "H on metal", "hydrogen": [{"nearest_O_Å": 2.8, "its_metals": "Ga at 1.84 Å (3 O), Ga at 1.87 Å (3 O), Zn at 2.01 Å (4 O)", "Bader_charge_e": -0.5}], "from_the_chosen_site_Å": 0.12, "film's_change": {"furthest_move": "O by 0.34 Å", "bonds_made": "1 Zn–O"}, "atoms_within_3.5_Å_xyz": "H 0.00 0.00 0.00; Ga 1.26 0.72 -1.14; Ga -0.38 0.65 1.71; Zn -1.06 -1.60 -0.59; O -2.65 -0.25 -0.88; O 0.36 -2.62 0.92; O 0.22 1.86 -2.13; O 2.22 1.82 -0.05; O 0.79 -0.23 2.79; O -0.05 2.40 1.68; O -2.14 0.19 2.00; O 2.36 -0.53 -1.81; Ga 1.55 -1.78 2.09; O 2.89 -0.97 1.09; O -0.43 -2.38 -2.22; Ga -3.01 1.56 -0.71", "H's_wavenumbers_cm⁻¹": [1087, 920, 760], "formation_energy_eV": {"r²SCAN": 3.81, "HSE06": 3.94, "DD-PBE0": 4.36, "HISS": 4.64, "HSE06, relaxed": 3.96}, "of_which_the_images'_correction_in_r²SCAN_eV": 0.13, "to_add_for_a_free_energy_eV": {"for its O, against 0.2 bar of O₂": {"100 °C": -0.4}, "for its H, against 0.05 bar of H₂": {"100 °C": 0.29, "250 °C": 0.41}, "note": "Those two gases can't be in equilibrium together. In H₂, water sets a far lower potential for O, which wasn't calculated."}}, {"charge": "0", "starting_structures": "10, of which 1 trapped their charge elsewhere in the film and 7 gave electrons to the conduction band", "hydrogen_is": "H on metal", "hydrogen": [{"nearest_O_Å": 2.763, "its_metals": "Ga at 1.65 Å (3 O), Zn at 1.76 Å (4 O)", "Bader_charge_e": -0.46}], "trapped_electrons": {"of_the_highest_filled_level": "Ga with 3 O has 24% (and gains 0.48 e)"}, "from_the_chosen_site_Å": 0.47, "film's_change": {"furthest_move": "O by 1.34 Å", "move_over_0.5_Å": "4 O", "bonds_broken": "1 In–O and 3 Zn–O", "bonds_made": "2 Zn–O"}, "trapped_electrons'_Kohn–Sham_level_eV": {"r²SCAN": 0.26, "HSE06": -0.18, "DD-PBE0": -0.97, "HISS": -0.64, "HSE06, relaxed": -0.37}, "formation_energy_eV": {"r²SCAN": 5.15, "HSE06": 5.09, "DD-PBE0": 5.14, "HISS": 5.46, "HSE06, relaxed": 5.07}}, {"charge": "−1", "starting_structures": "104, of which 49 gave electrons to the conduction band, 9 trapped their charge elsewhere in the film and 1 went to another place or bonding", "hydrogen_is": "H on metal", "hydrogen": [{"nearest_O_Å": 2.471, "its_metals": "Ga at 1.63 Å (3 O), Zn at 1.79 Å (4 O)", "Bader_charge_e": -0.44}], "trapped_electrons": {"of_the_highest_filled_level": "In with 3 O has 23% (and gains 0.78 e), Ga with 3 O has 12% (and gains 0.39 e)", "closest_of_those_metals": "In–Ga at 2.61 Å, against 3.19 in the perfect film"}, "from_the_chosen_site_Å": 0.77, "film's_change": {"furthest_move": "O by 1.66 Å", "move_over_0.5_Å": "2 O", "bonds_broken": "2 In–O and 1 Zn–O", "bonds_made": "1 Ga–O and 2 Zn–O"}, "atoms_within_3.5_Å_xyz": "H 0.00 0.00 0.00; Ga -0.24 1.08 1.19; Zn -1.06 -0.54 -1.35; O -0.59 1.50 -1.87; O 0.75 -2.33 0.84; O 0.93 0.37 2.47; O -2.05 0.80 1.58; Ga 1.76 -1.16 1.80; Ga 1.30 1.60 -2.02; O 0.02 2.86 1.16; O -2.35 -2.04 -0.44; O -2.88 0.35 -1.34; O -0.28 -1.67 -2.72; O 3.10 -0.36 0.79; O 2.38 0.13 -2.23; Zn -1.03 -3.08 0.45; O 2.32 2.36 -0.56; Zn -3.36 -0.62 0.52", "H's_wavenumbers_cm⁻¹": [1656, 973, 668], "trapped_electrons'_Kohn–Sham_level_eV": {"r²SCAN": -0.34, "HSE06": -1.01, "DD-PBE0": -1.83, "HISS": -1.57, "HSE06, relaxed": -1.04}, "formation_energy_eV": {"r²SCAN": 5.26, "HSE06": 4.94, "DD-PBE0": 4.61, "HISS": 5.11, "HSE06, relaxed": 4.91}, "of_which_the_images'_correction_in_r²SCAN_eV": 0.08, "to_add_for_a_free_energy_eV": {"for its O, against 0.2 bar of O₂": {"100 °C": -0.4}, "for its H, against 0.05 bar of H₂": {"100 °C": 0.32}, "note": "Those two gases can't be in equilibrium together. In H₂, water sets a far lower potential for O, which wasn't calculated."}}], "level_(+1/−1)_from_the_conduction_edge_eV": {"r²SCAN": 0.72, "HSE06": 0.5, "DD-PBE0": 0.12, "HISS": 0.23, "HSE06, relaxed": 0.48}, "stable_charge_at_the_conduction_edge,_before_any_hop": {"r²SCAN": "+1", "HSE06": "+1", "DD-PBE0": "+1", "HISS": "+1", "HSE06, relaxed": "+1"}, "those_methods_agree_on_it": true, "formation_energy_of_this_site's_vacancy_with_no_H,_before_any_settling_elsewhere,_by_charge_eV": {"+2": {"r²SCAN": 4.06, "HSE06": 4.38, "DD-PBE0": 5.23, "HISS": 5.64, "HSE06, relaxed": 4.42}, "0": {"r²SCAN": 4.15, "HSE06": 4.1, "DD-PBE0": 4.18, "HISS": 4.76, "HSE06, relaxed": 4.09}}, "energy_of_filling_it_from_H₂,_for_each_H,_with_electrons_at_the_conduction_edge_eV": {"from charge 0 to +1": {"r²SCAN": -0.34, "HSE06": -0.16, "DD-PBE0": 0.18, "HISS": -0.12, "HSE06, relaxed": -0.13}, "from charge +2 to +1": {"r²SCAN": -0.25, "HSE06": -0.45, "DD-PBE0": -0.87, "HISS": -0.99, "HSE06, relaxed": -0.46}}, "notes": ["At charge 0, in r²SCAN, HSE06 and relaxed HSE06, the highest filled level lies over the conduction edge or within 0.6 eV of it, so in a larger cell the band may take its electrons.", "At charge −1, a start whose charge was trapped further off, and so doesn't count as this defect's, lay 0.9 eV lower in the search."], "note_on_the_runs": "A run of rough relaxations has up to four, with the time of all and the steps of the longest.", "run_times": ["rough r²SCAN relaxations of a search, in our DFT code, 12 runs (156 atoms): 44 to 357 s each on 8 vCPUs (AMD EPYC, Intel Xeon).", "relaxations with a learned potential, and not DFT, 2 runs (156 atoms): 7 to 8 s each on one shared H100.", "rough r²SCAN relaxations of a search, in our DFT code, 50 runs (156 atoms): 120 to 2,984 s each on 4 vCPUs (AMD EPYC, AMD EPYC 9755, Intel Xeon).", "r²SCAN relaxation and single point, in our DFT code, 4 runs (156 atoms): 235 to 458 s each on 8 vCPUs (AMD EPYC, AMD EPYC 9755, Intel Xeon).", "single points in HSE06, DD-PBE0, HISS, with the search for lower states, in our DFT code, 3 runs (156 atoms): 41 to 91 s each on one H100.", "HSE06 relaxation and single point, in our DFT code, 3 runs (156 atoms): 23 to 53 s each on one H100.", "single points in HSE06, DD-PBE0, HISS, with the search for lower states, in our DFT code, 2 runs (156 atoms): 35 to 50 s each on one H200.", "HSE06 relaxation and single point, in our DFT code, 2 runs (156 atoms): 19 to 31 s each on one H200.", "r²SCAN force constants by finite differences, in our DFT code, 3 runs (156 atoms): 197 to 309 s each on 8 vCPUs (AMD EPYC, AMD EPYC 9755).", "the molecule O₂ in each method, in our DFT code (2 atoms): 50 s on one H200.", "the molecule H₂ in each method, in our DFT code (2 atoms): 51 s on one H200.", "rough r²SCAN relaxations of a search, in our DFT code (156 atoms): 11 s on one H200.", "r²SCAN relaxation and single point, in our DFT code (156 atoms): 15 s on one H200.", "single points in r²SCAN, HSE06, DD-PBE0, HISS, with the search for lower states, in our DFT code (156 atoms): 98 s on one H200.", "single points in HSE06, with the search for lower states, in our DFT code (156 atoms): 32 s on one H200."]}